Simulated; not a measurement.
{"formula": "Zn2Ta2O7", "space_group": "C2/m", "property": "Seebeck coefficient against doping and temperature", "of": {"carriers": "holes"}, "method": {"name": "Boltzmann equation at a constant relaxation time, on r²SCAN's bands with spin–orbit coupling", "program": "The DFT code and BoltzTraP2 26.3.1", "known_error": "In our only tests with gaps over 1 eV in r²SCAN, on three oxides and TiCoSb, whose gaps reach 2.2 eV, it fell short of all 14 measured coefficients, typically by a third."}, "notes": ["BoltzTraP2 interpolated the bands from 289 k-points that symmetry leaves distinct, and misses further points near the edges by about 1 meV.", "Each mass is that of one parabolic band with as many holes and the same conductivity or Seebeck coefficient.", "The values without an axis are for grains of all orientations side by side. In so low a symmetry the axes are the conductivity's principal ones, which are found anew at each doping and temperature.", "While one sign of carrier conducts, the coefficient depends on how the relaxation time changes with energy, and not on its length. The second set of values has scattering in proportion to the density of states, which in doped crystals missed measurements by more, nearly always falling short, and sometimes had the wrong sign.", "Doping only moves the Fermi level in the static crystal's bands, which is crude at 10²¹ per cm³. Phonon drag and polarons are left out, and whether the crystal can be so doped or so heated isn't calculated.", "The remaining notes are on the crystal's structure and ground state.", "In a wide-gap oxide of Ti, V, Nb, Ta, Mo or W, the gap in r²SCAN is typically 0 to 15% below the measured edge of absorption, by our tests."], "caution": "Some of these results are doubtful; see the notes after them.", "structure": {"cell": {"a": 6.729, "b": 8.5, "c": 5.33, "beta": 104.14}, "sites": [["Zn", "4g", 0, 0.3145, 0], ["Ta", "4i", 0.2495, 0, 0.3977], ["O", "2c", 0, 0, 0.5], ["O", "4i", 0.4523, 0, 0.7273], ["O", "8j", 0.2127, 0.1817, 0.2075]], "relaxed_in": "r²SCAN", "starting_structure": "a calculated one from the Alexandria database"}, "values": {"net_doping_per_cm3": [1e+18, 1e+19, 1e+20, 1e+21], "seebeck_coefficient_microvolt_per_K": {"300 K": [704, 506, 309, 130], "600 K": [782, 584, 386, 193], "900 K": [822, 623, 425, 228]}, "seebeck_coefficient_with_scattering_by_density_of_states_microvolt_per_K": {"300 K": [662, 464, 269, 90], "600 K": [739, 540, 343, 152], "900 K": [783, 585, 387, 193]}, "seebeck_coefficient_by_axis_microvolt_per_K": {"best conducting": {"300 K": [704, 506, 309, 131], "600 K": [783, 585, 387, 194], "900 K": [819, 620, 422, 225]}, "second": {"300 K": [708, 510, 313, 131], "600 K": [780, 582, 384, 189], "900 K": [817, 619, 421, 224]}, "third": {"300 K": [695, 497, 301, 124], "600 K": [785, 587, 390, 201], "900 K": [840, 641, 443, 250]}}, "conductivity_over_relaxation_time_1e18_per_ohm_m_s": {"300 K": [0.0084, 0.084, 0.84, 8.3], "600 K": [0.0078, 0.078, 0.78, 7.5], "900 K": [0.0069, 0.069, 0.69, 6.6]}, "conductivity_over_relaxation_time_by_axis_1e18_per_ohm_m_s": {"best conducting": {"300 K": [0.012, 0.12, 1.2, 12], "600 K": [0.011, 0.11, 1.1, 11], "900 K": [0.01, 0.1, 1.0, 9.6]}, "second": {"300 K": [0.0092, 0.092, 0.92, 9.4], "600 K": [0.0086, 0.086, 0.86, 8.3], "900 K": [0.0075, 0.075, 0.74, 7.1]}, "third": {"300 K": [0.0039, 0.039, 0.39, 3.6], "600 K": [0.0035, 0.035, 0.35, 3.3], "900 K": [0.0033, 0.033, 0.33, 3.2]}}, "fermi_level_below_the_valence_band_top_eV": {"300 K": [-0.15, -0.09, -0.03, 0.06], "600 K": [-0.35, -0.23, -0.11, 0.03], "900 K": [-0.57, -0.4, -0.22, -0.02]}, "conductivity_mass_in_electron_masses": {"300 K": [3.4, 3.4, 3.4, 3.4], "600 K": [3.6, 3.6, 3.6, 3.7], "900 K": [4.1, 4.1, 4.1, 4.3]}, "seebeck_mass_in_electron_masses": {"300 K": [5.1, 5.1, 5.1, 5.0], "600 K": [4.7, 4.7, 4.7, 4.5], "900 K": [4.2, 4.2, 4.2, 4.1]}, "highest_power_factor_over_relaxation_time_1e10_W_per_m_K2_s": {"300 K": 14, "600 K": 28, "900 K": 35}, "doping_at_that_power_factor_per_cm3": {"300 K": 9e+20, "600 K": 1e+21, "900 K": 1e+21}, "seebeck_coefficient_at_that_power_factor_microvolt_per_K": {"300 K": 135, "600 K": 193, "900 K": 228}, "gap_of_these_bands_eV": 3.91}, "ground_state": {"method": "r²SCAN", "program": "dft", "energy_above_hull_meV_per_atom": 101, "magnetic_order": "none"}, "notes_on_the_results": {"notes": ["The bands have a gap of 3.91 eV, against a gap of 3.93 eV without spin–orbit coupling.", "Within 0.3 eV of their top, the valence bands have maxima at a point near k = (0.11, 0, −0.33) (2 valleys), at the zone-boundary point k = (0.5, 0.5, 0) (2 valleys, 0.10 eV lower), at Γ (one valley, 0.19 eV lower) and at Γ (one valley, 0.28 eV lower). Here k is in the reciprocal axes of the conventional cell. Valleys with a barrier of under 15 meV between them count as one.", "The highest power factor is sought among the dopings of 10¹⁷ to 10²¹ per cm³ that give the coefficient the carriers' own sign, and leave the Fermi level within 0.5 eV of the gap. At 600 and 900 K it is still rising at one of those limits.", "The remaining notes are on the crystal's structure and ground state.", "Another structure of this formula, one built by analogy with a form of Zn₂V₂O₇, in space group C2/c, lies 24 meV per atom below the crystal."]}, "run_times": {"this_property": ["r²SCAN+SOC single point with band energies, 2 runs (11 atoms, 75 k-points): 19 s (bands at 89 k-points) and 27 s (bands at 240 k-points) on 16 vCPUs (AMD EPYC).", "BoltzTraP2, band interpolation and Boltzmann transport (11 atoms, 10 bands, 289 irreducible k-points): 5 s on 4 vCPUs (Intel Xeon).", "BoltzTraP2, band interpolation and search for valleys (11 atoms, 10 bands, 289 irreducible k-points): 3 s on 4 vCPUs (Intel Xeon).", "Together these used 13 vCPU-minutes."]}}